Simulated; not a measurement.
{"material": "amorphous Ge₃₂Se₂₈Te₂₁S₁₉", "nominal_atomic_percent": {"Ge": 32.0, "S": 19.0, "Se": 28.0, "Te": 21.0}, "how_its_cells_were_made": "A learned potential (a NEP) cooled 6 melts of about 100 atoms (starting temperature 1200 K) at 0.7 K/ps, under 0.3 GPa, and another, PET-MAD, annealed them. VASP, in r²SCAN+rVV10 without spin, then relaxed each glass's atoms and volume at 0 K. The melts were cooled under a load, which was chosen to bring six trial glasses near their measured densities. So fast a quench leaves more disorder than a real glass has, and the composition may really crystallise or unmix.", "cell": "Number 1 of 6. One cell's values scatter about the glass's.", "atoms_in_the_cell": {"Ge": 32, "S": 19, "Se": 28, "Te": 21}, "structure": {"method": "A learned potential's quench, last relaxed in r²SCAN+rVV10 by our DFT code.", "cubic_cell_side_angstrom": 14.443, "positions_angstrom": {"Ge": [[0.24, 7.75, 12.88], [14.3, 9.63, 3.56], [0.0, 6.81, 6.59], [13.53, 10.02, 1.14], [6.71, 3.47, 12.15], [10.04, 2.79, 10.81], [13.88, 12.74, 5.01], [0.98, 4.15, 13.53], [4.41, 8.27, 8.44], [8.93, 14.32, 2.72], [12.1, 6.36, 3.56], [11.03, 12.87, 14.18], [5.66, 8.72, 2.84], [0.46, 3.59, 8.02], [13.28, 1.31, 13.2], [4.82, 11.21, 0.11], [12.09, 0.78, 3.06], [2.26, 11.9, 2.85], [2.56, 14.38, 5.15], [2.52, 14.03, 13.67], [5.93, 6.62, 5.99], [6.82, 2.42, 1.29], [7.16, 3.84, 4.32], [11.14, 7.46, 0.11], [1.75, 8.68, 9.5], [0.91, 2.42, 10.67], [6.92, 6.04, 9.45], [1.51, 1.75, 1.64], [8.81, 6.69, 4.28], [11.8, 4.22, 6.46], [7.61, 6.63, 0.98], [10.32, 9.92, 11.01]], "S": [[9.87, 1.64, 3.64], [3.36, 0.75, 1.04], [12.23, 4.24, 4.26], [11.95, 5.79, 1.41], [3.31, 10.18, 8.82], [8.85, 3.32, 12.69], [3.05, 6.88, 9.58], [8.08, 8.22, 2.5], [2.27, 2.67, 12.43], [14.25, 4.28, 10.04], [3.82, 13.14, 3.79], [5.57, 5.57, 4.09], [14.44, 0.46, 0.49], [4.19, 8.0, 6.25], [10.86, 7.75, 4.66], [0.41, 8.26, 0.57], [12.18, 14.14, 5.14], [5.81, 10.95, 2.04], [0.2, 12.81, 2.88]], "Se": [[13.11, 3.68, 13.18], [1.51, 4.1, 1.36], [11.21, 9.41, 1.39], [6.61, 8.42, 9.3], [10.94, 12.95, 2.17], [2.1, 1.99, 8.69], [7.87, 0.37, 0.63], [1.19, 13.03, 6.57], [0.22, 8.91, 7.68], [5.73, 2.08, 3.32], [1.89, 6.09, 12.56], [12.86, 10.59, 5.21], [11.0, 0.68, 13.38], [7.69, 13.1, 4.28], [2.22, 9.83, 3.96], [6.03, 5.71, 11.6], [12.43, 6.21, 7.6], [4.3, 0.97, 6.36], [2.39, 11.58, 0.46], [1.62, 5.11, 6.61], [14.04, 0.51, 11.1], [7.85, 7.95, 6.11], [5.81, 4.89, 7.69], [5.35, 3.27, 14.1], [13.11, 2.34, 7.09], [1.02, 9.59, 11.57], [9.0, 7.11, 13.55], [14.38, 7.17, 4.1]], "Te": [[1.09, 1.86, 4.17], [8.45, 11.83, 11.08], [9.98, 11.56, 7.12], [8.16, 0.13, 6.47], [9.49, 5.29, 9.45], [5.86, 1.84, 10.31], [6.99, 12.43, 7.73], [5.31, 13.42, 13.18], [8.59, 4.3, 1.97], [9.21, 4.16, 6.87], [5.12, 7.27, 0.48], [13.3, 11.7, 13.46], [4.3, 11.81, 11.1], [4.47, 13.74, 8.32], [10.44, 9.21, 8.41], [5.11, 9.38, 12.75], [8.42, 0.94, 9.68], [8.85, 11.52, 13.75], [11.43, 13.41, 8.69], [12.29, 7.12, 12.23], [12.5, 11.56, 10.41]]}}, "density": {"method": "The volume that VASP's r²SCAN+rVV10 gave after the learned potential's quench.", "known_error": "It was about 4% under the measured density in 32 chalcogenide glasses and films.", "g_per_cm3": 4.31}, "thermal_conductivity": {"method": "Calculated by the harmonic theory of Allen and Feldman, in r²SCAN+rVV10 without spin, by our plane-wave PAW DFT code. That relaxed the cell's atoms again at its volume, to 0.003 eV/Å, and found its force constants by perturbation theory, at 300 eV and Γ. They were interpolated to 4×4×4 wavevectors. The long-ranged forces of the Born charges are left out in this cell, and the levels there are smeared by 0.05 eV. A mode's diffusivity sums its couplings to the others by the heat flux, and we gave that sum's delta function a Gaussian's standard deviation of 0.43 meV, which is four spacings of the lower half of the modes. The modes have Bose–Einstein statistics, and the structure is frozen at every temperature. Anharmonicity, the long free paths of sound waves, any electrons' heat and a film's interfaces are left out.", "known_error": "It usually reads low, and it failed its check on changes. For about 35 chalcogenide glasses and films at room temperature, it gave a median of about 0.75 of the measured value, and 0.6 to 1.15 for eight in ten. Most bulk selenides read about 0.7, as did Ge₂Sb₂Te₅, the best-measured film, while one laboratory's films and two Te-rich glasses mostly read high. It followed the changes among bulk Ge–Ga–Se glasses, but among like tellurides it did worse than assuming none. Other temperatures are unchecked, and many such glasses soften or crystallise below 600 K.", "at_300_k_w_per_m_k": 0.143, "along_x_y_and_z_at_300_k_w_per_m_k": [0.116, 0.134, 0.177], "by_temperature_w_per_m_k": {"100 K": 0.129, "150 K": 0.137, "200 K": 0.14, "250 K": 0.142, "300 K": 0.143, "400 K": 0.144, "500 K": 0.144, "600 K": 0.144}, "notes_on_the_results": {"cautions": ["Its response to a field was very uneven, or off by over 10% by the program's estimate, so it was run again without the field."]}}, "run_times": ["r²SCAN+rVV10 relaxation, perturbation theory with a field and Allen–Feldman sums in our DFT code (100 atoms): 940 s on 16 vCPUs (AMD EPYC).", "r²SCAN+rVV10 relaxation, perturbation theory and Allen–Feldman sums in our DFT code (100 atoms): 703 s on 16 vCPUs (AMD EPYC)."]}